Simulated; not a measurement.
{"formula": "Ta3Te4Se2", "space_group": "C2/m", "property": "relaxed structure and formation energy", "method": {"name": "r²SCAN+rVV10", "program": "dft", "known_error": "On layered crystals in our tests, it missed measured formation enthalpies by 0.08 eV per atom and volumes by 1.9% on average. Its competing phases and elements may have used one too. Put on one zero, their energies agreed within 0.13 meV per atom in nine of ten, but about one magnetic run in fifty ended in another state."}, "notes": ["A learned potential took the relaxation's first steps, and DFT finished it. No distortion of lower symmetry was looked for, except any that an order of spins or orbitals brings, so the crystal may be unstable against one.", "The values with spin–orbit coupling rest on a further run, with no atom moved. All the others leave it out.", "The hull is built from a list of measured and predicted phases of these elements, in the same method. Most of those were relaxed by a learned potential and then loosely by DFT, which in a few left the potential's cell as it was.", "In our tests the cohesive energies of 22 transition metals missed by 0.4 eV per atom on average, and a compound carries its elements' errors in proportion.", "The states at the Fermi level are averaged over about 0.1 eV.", "A label such as Ta1 counts that element's sites, in the structure's order.", "The formation energy is relative to bcc Ta, trigonal Te and trigonal Se."], "values": {"formation_energy_eV_per_atom": -0.589, "energy_above_hull_meV_per_atom": 9, "cohesive_energy_eV_per_atom": 5.08, "band_gap_eV": 0.0, "states_at_fermi_level_per_eV_per_atom": 0.34, "unenhanced_sommerfeld_coefficient_mJ_per_K2_per_mol_of_atoms": 0.81, "density_g_per_cm3": 8.81, "volume_Å3_per_atom": 25.37, "magnetic_order": "none", "formation_energy_with_spin_orbit_eV_per_atom": -0.587, "band_gap_with_spin_orbit_eV": 0.0, "states_at_fermi_level_with_spin_orbit_per_eV_per_atom": 0.33, "dimensions_of_bonding": 2, "is_polar": false, "nearest_neighbours_Å": {"Ta–Se": 2.54, "Ta–Te": 2.67}, "neighbours": {"Ta1": "2 Se at 2.69 Å, 4 Te at 2.81 Å and 6 Ta (4 at 3.24 and 2 at 3.61 Å) [TaSe₂Te₄ octahedron, angles 79 to 101°]", "Ta2": "2 Se at 2.54 Å, 4 Te (1 at 2.67, 2 at 2.86 and 1 at 2.91 Å) and 2 Ta at 3.24 Å [TaSe₂Te₄ octahedron, angles 78 to 109°]", "Te1": "3 Ta (2 at 2.86 and 1 at 2.91 Å)", "Te2": "3 Ta (1 at 2.67 and 2 at 2.81 Å)", "Se": "3 Ta (2 at 2.54 and 1 at 2.69 Å)"}, "lowest_mixture_of_other_formulas": [{"formula": "TaTe2", "space_group": "C2/m", "share_of_atoms": 0.667, "formation_energy_eV_per_atom": -0.428, "structure_is_from": "the Materials Project"}, {"formula": "TaSe2", "space_group": "P6_3/mmc", "share_of_atoms": 0.333, "formation_energy_eV_per_atom": -0.938, "structure_is_from": "the Materials Project"}], "energy_above_that_mixture_meV_per_atom": 9}, "structure": {"cell": {"a": 14.738, "b": 3.61, "c": 9.198, "beta": 111.06}, "sites": [["Ta", "2a", 0, 0, 0], ["Ta", "4i", 0.3606, 0, 0.7136], ["Te", "4i", 0.3003, 0, 0.3754], ["Te", "4i", 0.3543, 0, 1.0004], ["Se", "4i", 0.0229, 0, 0.3038]], "relaxed_in": "r²SCAN+rVV10", "before_relaxation": {"source": "a calculated one, made by putting other elements into a structure from the Materials Project or the Crystallography Open Database and relaxing it with the learned potential PET-OMat", "space_group": "C2/m", "cell": {"a": 15.186, "b": 3.624, "c": 9.391, "beta": 112.88}, "sites": [["Ta", "2a", 0, 0, 0], ["Ta", "4i", 0.3613, 0, 0.7149], ["Te", "4i", 0.2971, 0, 0.3757], ["Te", "4i", 0.3557, 0, 0.9979], ["Se", "4i", 0.0244, 0, 0.3025]]}}, "notes_on_the_results": {"notes": ["Through its 4 Te and 2 Se, each Ta shares edges with 6 Ta.", "The strongest bonds, judged by their lengths, form layers, and the shortest contact between those is Te–Te at 3.56 Å.", "Another structure of this formula, one from our own calculations in space group Cm, lies 9 meV per atom below the crystal. That structure has a formation energy of −0.598 eV per atom and 25.1 Å³ per atom, and is listed with 9 atoms in its primitive cell. On its own mesh of k-points, that structure's gap is zero in r²SCAN+rVV10.", "No lower state came from starting with parallel or opposed spins."]}, "run_times": {"relaxation_and_ground_state": ["The learned potential PET-MAD, first guess at the structure, which DFT may not use (9 atoms): 10 s on 4 vCPUs (Intel Xeon).", "r²SCAN+rVV10 single point, 11 runs: from 8 s (9 atoms, 144 k-points, light settings) to 1.7 min (18 atoms, 96 k-points, spin-polarised, light settings) on 4 vCPUs, summing to 7.6 min.", "r²SCAN+rVV10 relaxation (9 atoms, 180 k-points, 10 steps): 20 s on 16 vCPUs (AMD EPYC).", "r²SCAN+rVV10 relaxation (9 atoms, 432 k-points, 5 steps): 1.7 min on 4 vCPUs (Intel Xeon).", "r²SCAN+rVV10 single point with band energies (9 atoms, 225 k-points, bands at 268 k-points): 29 s on 4 vCPUs (AMD EPYC 9R45).", "r²SCAN+rVV10 single point with density of states (9 atoms, 96 k-points, 768-point k-mesh for the density of states): 38 s on 4 vCPUs (Intel Xeon Platinum 8375C).", "r²SCAN+rVV10+SOC single point with density of states (9 atoms, 96 k-points, 768-point k-mesh for the density of states): 4 s on one H100 GPU.", "Together these used 47 vCPU-minutes and 4 s of an H100."]}}